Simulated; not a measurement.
{"formula": "Sr2FeHfO6", "space_group": "P4/mmm", "property": "optical response and colour of a metal", "method": {"name": "r²SCAN+U (U = 2.5 eV on Fe)", "program": "dft", "known_error": "In our tests on 21 metals, its reflectance near 633 nm missed the measured one by 4 percentage points in the median, but by 19 to 28 in copper, TiN and AuAl₂, and in an earlier test by 38 in VN."}, "notes": ["The spectrum is that of independent particles, without local fields or spin–orbit coupling. The free electrons' damping isn't calculated, but taken as 0.1 eV. The transitions between bands are smeared by 0.1 eV, and their lifetimes, which would smooth peaks and dips, are left out.", "A reflectance is a flat surface's at normal incidence, and the colour is that of its mirror reflection in daylight. They and ε are means over polarisations. The film is free-standing and has that mean ε, and the sunlight is AM1.5G. The sphere is far smaller than the wavelength, and a value for a range is a mean over photon energy.", "These are the figures of the magnetic order that is given, and can change much with that order. The plasma energy and colour can be far off if the moments are false.", "The lowest plasmon is taken as the first energy at which ε₁ rises through zero with an ε₂ under 2, or under 5 if that zero is sharp. The strongest peak of energy loss can lie far higher.", "The remaining notes are on the crystal's structure and ground state.", "r²SCAN+U can choose the wrong magnetic order, or give one to a crystal that really has none."], "caution": "The crystal's structure or ground state is in some doubt; see the notes after the results.", "values": {"unscreened_plasma_energy_of_free_electrons_eV": 2.13, "least_unscreened_plasma_energy_over_polarisations_eV": 1.64, "polarisation_of_plasmon_and_onset": "across c", "lowest_plasmon_eV": 1.19, "interband_onset_eV": null, "width_of_clear_window_above_plasmon_eV": 0.67, "reflectance_percent": {"450 nm": 21, "550 nm": 15, "633 nm": 14, "650 nm": 15}, "permittivity_at_633_nm": {"ε1": 4.0, "ε2": 1.9}, "interband_ε2": {"0.5 eV": 2.8, "0.75 eV": 3.3, "1 eV": 2.2, "1.25 eV": 0.97, "1.5 eV": 1.2, "2 eV": 1.7, "3 eV": 4.8, "5 eV": 0.65}, "colour_CIELAB": {"L*": 46, "a*": 1, "b*": -12, "C*": 12}, "sunlight_absorbed_by_an_opaque_piece_percent": 79, "daylight_through_a_10_nm_film_percent": 82, "width_of_hyperbolic_range_eV": 0.0, "absorption_of_a_small_sphere_in_water_um2_per_um3": {"400 to 700 nm": 8.2, "700 to 1350 nm": 8.6}, "mean_interband_ε2_from_800_to_2500_nm": 2.0}, "structure": {"cell": {"a": 4.037, "c": 7.838}, "sites": [["Sr", "2g", 0, 0, 0.2326], ["Fe", "1c", 0.5, 0.5, 0], ["Hf", "1d", 0.5, 0.5, 0.5], ["O", "2e", 0, 0.5, 0.5], ["O", "2f", 0, 0.5, 0], ["O", "2h", 0.5, 0.5, 0.236]], "relaxed_in": "r²SCAN+U (U = 2.5 eV on Fe)", "starting_structure": "a calculated one from the Alexandria database"}, "ground_state": {"method": "r²SCAN+U", "program": "dft", "energy_above_hull_meV_per_atom": 45, "magnetic_order": "ferromagnetic"}, "notes_on_the_results": {"notes": ["The free electrons' plasma energy is 2.13 eV (2.3 across c and 1.6 along c). The plasmon is given for light polarised across c, where the crystal conducts best. With the transitions between bands, the lowest plasmon lies at 1.19 eV, where that polarisation's ε₁ rises through zero and ε₂, with the free electrons' part, is 1.2. By axis, the lowest plasmons are: 1.19 eV across c and none under 8 eV (a zero at 0.62 eV is too damped) along c.", "Up to 8 eV, the mean ε₂ of the transitions between bands has local peaks of 1.9 at 1.9 eV, 4.9 at 3.1 eV and 5.5 at 7.5 eV. For light polarised across c, the ε₂ of the transitions between bands is already over 1 at 0.3 eV, the lowest energy that is looked at, so no onset is given. But it falls under 1 higher up. Counting only energies below 5 eV, it stays there longest from 3.97 eV, and that stretch ends at 5.57 eV. It stays under 1 from the plasmon up to 1.87 eV, which is a clear window of 0.67 eV.", "At 633 nm, depending on the polarisation, it reflects 13% across c and 18% along c, a contrast of 5 points.", "Between 0.5 and 5 eV, a small sphere of it in water absorbs with its most prominent peak at 3.72 eV, where its cross-section for each volume is 35 μm² per μm³ and ε is 1.2 + 5.1i. The sphere's plasmon needs ε₁ near −3.5 and a small ε₂.", "From 0.62 eV to 1.19 eV, ε₁ is negative for one polarisation and positive for another. But to count as hyperbolic it has to be larger in size than ε₂ in both, and no such range is 0.05 eV wide. Within that stretch it comes nearest at 1.04 eV, where ε is −1.9 + 2.4i across c and 3.7 + 1.8i along c.", "The remaining notes are on the crystal's structure and ground state.", "The Fe ions lie on a symmetry axis and, by a rough count from the net moment, may have their d level partly filled, and no run started from a Jahn–Teller distortion that alternates from ion to ion. So r²SCAN+U could have missed a gap that needs such a distortion, or an order of the orbitals or charges.", "The crystal comes out as a metal with its U, which suits insulators: a U favours moments, and an order of charges or orbitals that would open a gap can be missed."]}, "run_times": {"this_property": ["r²SCAN+U single point with independent-particle optics (10 atoms, 1,024 k-points, 113 bands, k·p interpolation between the k-points, spin-polarised): 63 s on 16 vCPUs (AMD EPYC)."]}}